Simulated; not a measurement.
{"formula": "C16H20Mo6N6O22Zn", "space_group": "P-1", "property": "band gap", "method": {"name": "HSE06, without phonons or spin–orbit coupling, but for the values that name the coupling", "program": "dft", "known_error": "In our tests on 25 oxides of early transition metals to which it gave 2 to 4 eV, HSE06 missed the measured gap, mostly an edge of absorption, by 0.4 eV on average, and was usually too wide."}, "notes": ["Coordinates of k are in the reciprocal axes of the conventional cell."], "structure": {"cell": {"a": 7.606, "b": 9.981, "c": 10.202, "alpha": 106.76, "beta": 92.32, "gamma": 99.19}, "sites": [["Zn", "1a", 0, 0, 0], ["Mo", "2i", 0.0065, 0.9044, 0.6189], ["Mo", "2i", 0.3044, 0.1958, 0.6414], ["Mo", "2i", 0.4913, 0.0727, 0.3574], ["C", "2i", 0.1618, 0.7152, 0.8838], ["C", "2i", 0.1693, 0.6079, 0.3], ["C", "2i", 0.1862, 0.6398, 0.0665], ["C", "2i", 0.2155, 0.5393, 0.3918], ["C", "2i", 0.2212, 0.6096, 0.929], ["C", "2i", 0.2253, 0.5693, 0.1672], ["C", "2i", 0.3248, 0.4596, 0.1319], ["C", "2i", 0.3704, 0.3968, 0.2286], ["O", "2i", -0.0015, 0.7278, 0.5933], ["O", "2i", 0.0133, 0.0267, 0.2057], ["O", "2i", 0.0475, 0.1272, 0.5944], ["O", "2i", 0.2535, 0.96, 0.6197], ["O", "2i", 0.2586, 0.088, 0.4102], ["O", "2i", 0.2648, 0.1055, 0.0171], ["O", "2i", 0.3153, 0.2382, 0.8181], ["O", "2i", 0.3346, 0.3556, 0.6055], ["O", "2i", 0.4253, 0.7531, 0.6263], ["O", "2i", 0.4498, 0.993, 0.1836], ["O", "2i", 0.4814, 0.8736, 0.4046], ["N", "2i", 0.094, 0.8043, 0.9853], ["N", "2i", 0.1082, 0.7565, 0.0943], ["N", "2i", 0.316, 0.4381, 0.355], ["H", "2i", 0.0713, 0.8143, 0.185], ["H", "2i", 0.091, 0.691, 0.3338], ["H", "2i", 0.1637, 0.7301, 0.7833], ["H", "2i", 0.1761, 0.5636, 0.4952], ["H", "2i", 0.2779, 0.5215, 0.8692], ["H", "2i", 0.3048, 0.1364, 0.9389], ["H", "2i", 0.3489, 0.3906, 0.4273], ["H", "2i", 0.3519, 0.0561, 0.0466], ["H", "2i", 0.3663, 0.4218, 0.0295], ["H", "2i", 0.4501, 0.3143, 0.2097]], "relaxed_in": "r²SCAN+rVV10", "starting_structure": "a measured one from the Crystallography Open Database"}, "values": {"band_gap_eV": 3.6, "gap_type": "direct", "valence_top_at": "zone-boundary point k = (0.5, 0, −0.5)", "conduction_bottom_at": "zone-boundary point k = (0.5, 0, −0.5)", "least_direct_gap_eV": 3.6, "band_gap_with_spin_orbit_eV": 3.59}, "ground_state": {"method": "r²SCAN+rVV10", "program": "dft", "energy_above_hull_meV_per_atom": 155, "band_gap_eV": 2.87, "magnetic_order": "none"}, "notes_on_the_results": {"notes": ["The gap with spin–orbit coupling is HSE06's, less the 0.01 eV that the coupling takes from the gap in r²SCAN on this structure."]}, "run_times": {"this_property": ["HSE06 single point with band energies (71 atoms, 12 k-points, bands at 6 k-points): 49 s on 32 vCPUs (AMD EPYC).", "r²SCAN single point, 2 runs (71 atoms): 15 s (18 k-points) and 22 s (60 k-points) on 16 vCPUs (AMD EPYC).", "r²SCAN single point with band energies, 3 runs (71 atoms, 18 k-points): from 16 s (bands at 15 k-points) to 45 s (bands at 66 k-points) on 16 vCPUs (AMD EPYC), summing to 92 s.", "r²SCAN+SOC single point with band energies (71 atoms, 18 k-points, with a search for the band edges over many further k-points): 54 s on 16 vCPUs (AMD EPYC).", "Together these used 75 vCPU-minutes.", "Of these, the runs added for a study of the band edges with spin–orbit coupling (methods run: r²SCAN, r²SCAN+SOC) used 49 vCPU-minutes.", "A calculation may also rest on runs that weren't added for it."]}}